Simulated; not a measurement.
{"formula": "Sb2TeSe2", "space_group": "R3m", "property": "spin–orbit splittings at the band edges", "method": {"name": "r²SCAN with spin–orbit coupling", "program": "dft", "known_error": "In our tests on 11 semiconductors with no atom heavier than tellurium, r²SCAN's split-off energies were typically 5% under the measured ones (in Carrier and Wei, arXiv:cond-mat/0403409), while its gaps are usually too narrow, and its spin splittings have had only one test against measurement (Sakano et al., arXiv:1205.3005)."}, "notes": ["The bands, and so the gap, were made self-consistent with spin–orbit coupling, with no atom moved.", "Coordinates of k are in the reciprocal axes of the conventional cell.", "The remaining notes are on the crystal's structure and ground state.", "The ground state's two gaps alone don't show whether spin–orbit coupling has inverted the bands.", "Without spin–orbit coupling, a narrow gap in r²SCAN+rVV10 of a compound of Sb, Te, Hg or Tl can be too wide as well as too narrow.", "With spin–orbit coupling a gap in r²SCAN+rVV10 is usually too narrow, unless the bands are inverted, so it needn't be nearer the real one than the gap without."], "caution": "Some of these results are doubtful; see the notes after them.", "structure": {"cell": {"a": 4.116, "c": 29.681}, "sites": [["Sb", "3a", 0, 0, 0], ["Sb", "3a", 0, 0, 0.2097], ["Te", "3a", 0, 0, 0.3928], ["Se", "3a", 0, 0, 0.6041], ["Se", "3a", 0, 0, 0.8258]], "relaxed_in": "r²SCAN+rVV10", "starting_structure": "a calculated one from the Materials Project"}, "values": {"r²SCAN_gap_without_the_coupling_eV": 0.56, "r²SCAN_gap_with_the_coupling_eV": 0.22, "valence_top_at": "near k = (0.02, 0.02, 0)", "conduction_bottom_at": "near k = (0.02, 0.02, 0)", "valence_spin_splitting_meV": 110, "valence_spin_splitting_coefficient_α_eV_Å": 1.4, "conduction_spin_splitting_meV": 320, "conduction_spin_splitting_coefficient_α_eV_Å": 3.7}, "ground_state": {"method": "r²SCAN+rVV10", "program": "dft", "energy_above_hull_meV_per_atom": 9, "magnetic_order": "none"}, "notes_on_the_results": {"notes": ["In so narrow a gap the coupling may have inverted the bands, which this calculation doesn't check.", "Without the coupling, neither edge is a threefold level that lies clear of the other bands, so no split-off energy is given.", "Spins at the valence edge: the band's two branches lie 111 meV apart. The edge lies 0.050 Å⁻¹ from Γ, where time reversal makes them meet, and 66 meV higher than the band there. Near Γ they part by 2αk, with a linear coefficient α of 1.39 eV Å across [0 0 1] and next to nothing along it. The spins circle round the point at right angles to k, in Rashba's pattern. Their component along any one axis makes up at most 50% of their squared length, with each direction of k weighted by its splitting squared.", "Spins at the conduction edge: the band's two branches lie 317 meV apart. The edge lies 0.052 Å⁻¹ from Γ, where time reversal makes them meet, and 124 meV lower than the band there. Near Γ they part by 2αk, with a linear coefficient α of 3.66 eV Å across [0 0 1] and next to nothing along it. The spins circle round the point at right angles to k, in Rashba's pattern. Their component along any one axis makes up at most 50% of their squared length, with each direction of k weighted by its splitting squared.", "The remaining notes are on the crystal's structure and ground state.", "Learned potentials relaxed some other structures of this formula and put them higher, and DFT didn't calculate them, so one may still be lower."]}, "run_times": {"this_property": ["r²SCAN single point, 2 runs (5 atoms): 4 s (100 k-points) and 9 s (338 k-points) on 4 vCPUs (AMD EPYC).", "r²SCAN single point with band energies, 3 runs (5 atoms, 200 k-points): from 10 s (bands at 10 k-points) to 19 s (bands at 104 k-points) on 4 vCPUs, summing to 47 s.", "r²SCAN+SOC single point with band energies (5 atoms, 121 k-points, with a search for the band edges): 2.0 min on 16 vCPUs (Intel Xeon).", "Together these used 37 vCPU-minutes."]}}